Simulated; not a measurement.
{"formula": "MgBeO2", "space_group": "Pna2_1", "property": "point defect", "of": {"defect": "interstitial H"}, "method": {"name": "DD-RSH-CAM supercell at one k-point, with the atoms held where r²SCAN left them after a search in PBEsol, and corrected for its size", "program": "VASP 6.6.1, with our DFT code for the band gap and the permittivities, and pydefect 0.10.1 for the correction", "known_error": "Hydrogen's levels were 0.13 eV from measured ones on average in eight semiconductors, though in wide gaps it came out deep where a shallow state is also seen."}, "notes": ["Charges from +1 to −1 were calculated, in a supercell of 128 atoms whose images lie 11.1 Å apart. There, at one mean-value k-point, away from Γ, VASP relaxed twelve defect structures with PBEsol, and then, with r²SCAN, the best at each charge that the defect held. A relaxation stops, often at its first step in the second functional, once it is predicted to gain under 4 meV more in the first or 8 meV in the second, and that gain is counted. One that runs out of steps may have up to 50 meV left. The size correction (after Kumagai and Oba) uses a static permittivity of 6.5 to 7.8 by axis.", "Only its likeliest places were calculated, so a lower one may have been missed. Only the nearest neighbours are listed, so longer bonds may be left out.", "In our tests on nine oxides of Zn, Cd or main-group metals, DD-RSH-CAM's gap was always wider than the measured one, by 0.7 eV on average. So this gap may be too wide, and levels may lie nearer one edge or both than is given.", "The remaining notes are on the crystal's structure and ground state.", "The gap in r²SCAN is typically 20 to 30% too narrow, by our tests."], "structure": {"cell": {"a": 5.135, "b": 6.017, "c": 4.679}, "sites": [["Mg", "4a", 0.099, 0.1213, 0], ["Be", "4a", 0.0703, 0.6247, 0.0152], ["O", "4a", 0.0468, 0.5982, 0.3634], ["O", "4a", 0.1083, 0.1504, 0.4261]], "relaxed_in": "r²SCAN", "starting_structure": "a calculated one from the Alexandria database"}, "values": {"host_band_gap_eV": 8.7, "stable_charges": [1, -1], "transition_levels": [{"charges": "+1/-1", "above_valence_band_eV": 6.23, "below_conduction_band_eV": 2.46}]}, "ground_state": {"method": "r²SCAN", "program": "our DFT code", "energy_above_hull_meV_per_atom": 103, "magnetic_order": "none"}, "notes_on_the_results": {"notes": ["VASP then ran DD-RSH-CAM on three of the defect's structures and on the perfect cell, with the atoms held. Those are the states that were stable in r²SCAN or might become so, and the hybrid hasn't tested any other charge. The valence-band top is the perfect cell's highest level, moved by r²SCAN's step from its k-point to the true top, and the gap of 8.7 eV is DD-RSH-CAM's by our DFT code. DD-RSH-CAM's share of exact exchange falls from 100% at short range to 35% at long range, which is the inverse of the crystal's electronic permittivity, and is half way between at 0.3 Å.", "As the Fermi level rises through the gap, the defect's charge goes from +1 to −1. (+1/−1) lies 6.23 eV above the valence-band top and 2.46 eV below the conduction-band bottom. It takes more than one electron at once (negative U), and there the charge 0 lies 0.95 eV higher.", "Counting from the valence-band top, the study from r²SCAN's energies, in HSE06's gap of 6.6 eV, has (+1/−1) at 4.59 eV. That puts (+1/−1) 1.96 eV below HSE06's conduction-band bottom.", "At a charge of +1, it has 1 O at 0.97 Å. At a charge of −1, it has 3 Mg at 1.69 to 2.05 Å and 1 Be at 1.99 Å."]}, "run_times": {"this_property": ["Our DFT code, r²SCAN DFPT permittivity and Born charges with their ground state (16 atoms, 72 k-points, further k-points of its own for the field's response): 10 s on 16 vCPUs (AMD EPYC).", "Our DFT code, RPA@r²SCAN dielectric matrix at one q-point with its ground state (16 atoms, 4 k-points, 1,297 empty bands, 150 eV screening cutoff): 26 s on 16 vCPUs (Intel Xeon).", "Our DFT code, DD-RSH-CAM single point (16 atoms, 36 k-points): 31 s on 16 vCPUs (Intel Xeon).", "Our DFT code, DD-RSH-CAM's screened stand-in single point with band energies (16 atoms, 36 k-points, bands at 1 k-point): 32 s on 16 vCPUs (Intel Xeon).", "Our DFT code, r²SCAN single point (16 atoms, 72 k-points): 13 s on 4 vCPUs (Intel Xeon).", "Our DFT code, HSE06 single point with band energies (16 atoms, 36 k-points, bands at 1 k-point): 20 s on 16 vCPUs (Intel Xeon).", "Our DFT code, r²SCAN single point with band energies (16 atoms, 180 k-points, bands at 4 k-points): 17 s on 4 vCPUs (Intel Xeon).", "Our DFT code, r²SCAN DFPT Γ-point phonons, permittivity and Born charges with their ground state (16 atoms, 72 k-points, further k-points of its own for the field's response): 23 s on 16 vCPUs (AMD EPYC).", "pydefect, finite-size charge corrections, 14 runs: 2 to 3 s each on 4 vCPUs, summing to 32 s.", "Its runs, timed or not, include those on the perfect crystal, and the semilocal search for the defect's structures."]}}